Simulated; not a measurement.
{"formula": "CdAsP", "space_group": "I2_12_12_1", "property": "refractive index and optical absorption", "method": {"name": "r²SCAN by independent particles, moved to HSE06's gap, without excitons, local fields, phonons or spin–orbit coupling", "program": "dft", "known_error": "In our tests on 54 crystals with direct gaps over 1.2 eV, it missed the refractive index measured below the gap by 3% on average, while Abbe numbers were about a quarter too high, and absorption near the edge was often only half the measured."}, "notes": ["The onsets share the error of HSE06's gap. In our tests on 150 semiconductors to which it gave 1 to 4 eV, HSE06 missed the measured gap by 0.3 eV on average, and was up to about 1 eV too narrow in ionic ones.", "Coordinates of k are in the reciprocal axes of the conventional cell."], "caution": "Some of these results are doubtful; see the notes after them.", "values": {"refractive_index_at_long_wavelengths": 3.29, "electronic_permittivity": 10.8, "refractive_index_at_589_nm": 4.11, "refractive_index_at_589_nm_by_polarisation": {"along a": 4.22, "along b": 3.82, "along c": 4.28}, "birefringence_at_long_wavelengths": 0.256, "birefringence_at_589_nm": 0.465, "abbe_number": null, "onset_of_direct_absorption_at_1_per_μm_eV": 2.01, "onset_above_band_gap_eV": 0.87, "onset_of_direct_absorption_at_10_per_μm_eV": 2.4, "direct_absorption_at_589_nm_per_μm": 2.7, "efficiency_of_an_ideal_solar_cell_0.5_μm_thick_by_direct_absorption_percent": 12.7}, "structure": {"cell": {"a": 4.597, "b": 7.63, "c": 8.164}, "sites": [["Cd", "4a", 0.1348, 0, 0.25], ["As", "4b", 0.25, 0.5581, 0], ["P", "4c", 0, 0.25, 0.6715]], "relaxed_in": "r²SCAN", "starting_structure": "a calculated one from the Materials Project"}, "ground_state": {"method": "r²SCAN", "program": "dft", "energy_above_hull_meV_per_atom": 30, "magnetic_order": "none"}, "notes_on_the_results": {"notes": ["Every transition is moved up by 0.33 eV, which makes the least direct gap 1.75 eV, as in HSE06. The band gap in HSE06 is 1.14 eV, and without phonons nothing is absorbed between the two.", "The transition across r²SCAN's least direct gap, at the zone-boundary point k = (0, 0, 1), is allowed: its Kane energy 2|p|²/m is 3.32 eV, as a mean over polarisations (9.9 along a, 0.00 along b and 0.00 along c).", "Some polarisation reaches 1 per μm at 1.80 eV, and at 2.10 eV all of them do, a spread of 0.30 eV. By axis, it is first reached at 1.80 eV along a, 2.10 eV along b and 2.06 eV along c.", "Up to 9 eV, the mean ε₂, smoothed, has a peak of 18 at 3.2 eV.", "Light of 589 nm lies above the direct gap, so the index there is the real part of a complex one, which we haven't tested and which can change fast with the wavelength. The mean index rises by 0.6449 from 656 to 486 nm, for an Abbe number of 4.8, which doesn't count, since the crystal absorbs at or near those wavelengths.", "Sunlight (AM1.5G) offers 42.8 mA/cm² above the band gap of 1.14 eV, of which a film 500 nm thick on a mirror, with no reflection at its front, absorbs 16.7 by direct transitions. With only the radiative loss of a perfect absorber with that gap, a film's efficiency would be 12.7%. With so indirect a gap a real film also absorbs with a phonon's help, as silicon does, and could be far more efficient.", "The remaining notes are on the crystal's structure and ground state.", "At its size, the gap in r²SCAN is typically 20 to 40% too narrow, by our tests, and can be under half the real one."]}, "run_times": {"this_property": ["HSE06 single point with band energies (6 atoms, 144 k-points, bands at 2 k-points): 2.0 min on 16 vCPUs (Intel Xeon).", "r²SCAN single point with independent-particle optics, 2 runs (6 atoms, 256 k-points): 13 s (1 k-point for the optics, 10 empty bands) and 4.2 min (27 empty bands) on 4 vCPUs.", "Together these used 50 vCPU-minutes."]}}